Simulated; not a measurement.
{"formula": "YAu2Ge2", "space_group": "I4/mmm", "property": "orbital make-up of the electronic states", "method": {"name": "r²SCAN, with Löwdin's projections of the states", "program": "our DFT code", "known_error": "In our tests on 61 crystals, our DFT code and VASP agreed within 0.05 eV on a centre and 1 point on a share nine times in ten, but another choice of orbitals often changes a share by 10 to 60% of itself, and typically moves a centre by 0.1 eV, or by 0.3 for an early metal's d and 0.7 for a metal's p."}, "notes": ["Our DFT code projects the states on free atoms' orbitals, made orthogonal by Löwdin's method, and our own script averages over energy, so counts and shares are approximate.", "A shell's centre is the mean energy of the middle 80% of its filled states, over all its element's atoms, and its marks are the means around their 10% and 90% points. Its count includes its share of the bonds, so a formally empty shell has one too.", "Energies are from the Fermi level, and states are counted down to −12 eV, or −17 for Y 4d, Ge 4s and Ge 4p. A shell may have gaps between its marks, so its centre is a mean and needn't be a level. Weight in a distant band can pull a mark far out, and the centre too.", "Densities of states are of both spins, and are converged to about 5%, except beside narrow peaks and in dips. Those at the Fermi level are averaged over about 0.1 eV, so beside a steep edge they take in its tail.", "The rest of the states lies in shells that aren't named, such as most elements' outer s, or in no orbital, as between the atoms. Most metals' empty p shells aren't projected on, so their neighbours' counts and shares take in part of that weight.", "The d shell of Y is wide enough to take in part of the neighbours' states, so its weight in the filled states and at the Fermi level can be too high.", "These states are calculated without spin–orbit coupling, which would split Au 5d."], "structure": {"cell": {"a": 4.334, "c": 10.521}, "sites": [["Y", "2a", 0, 0, 0], ["Au", "4d", 0, 0.5, 0.25], ["Ge", "4e", 0, 0, 0.3862]], "relaxed_in": "r²SCAN", "starting_structure": "a calculated one from the Open Quantum Materials Database"}, "values": {"filled_shells": {"Y 4d": {"electrons_per_atom": 2.1, "centre_eV": -2.81, "lower_mark_eV": -8.3, "upper_mark_eV": -0.5}, "Au 5d": {"electrons_per_atom": 9.6, "centre_eV": -5.51, "lower_mark_eV": -7.0, "upper_mark_eV": -3.5}, "Ge 4s": {"electrons_per_atom": 1.4, "centre_eV": -9.62, "lower_mark_eV": -11.8, "upper_mark_eV": -2.8}, "Ge 4p": {"electrons_per_atom": 3.1, "centre_eV": -4.21, "lower_mark_eV": -7.9, "upper_mark_eV": -1.1}}, "states_at_the_fermi_level_per_eV_per_atom": 0.24, "mean_states_per_eV_per_atom_in_ranges_from_the_fermi_level": {"−1.5 to 0 eV": 0.33, "−0.3 to 0 eV": 0.27, "0 to 0.3 eV": 0.22, "0 to 1.5 eV": 0.34}, "shares_at_the_fermi_level_percent": {"Ge 4p": 36, "Y 4d": 34, "Au 5d": 12, "Ge 4s": 6, "the rest": 12}, "states_at_the_fermi_level_per_eV_per_atom_of_its_element": {"Y 4d": 0.41, "Au 5d": 0.075, "Ge 4s": 0.034, "Ge 4p": 0.22}}, "ground_state": {"method": "r²SCAN", "program": "our DFT code", "energy_above_hull_meV_per_atom": 93, "magnetic_order": "none"}, "notes_on_the_results": {"notes": ["Within 1.5 eV of the Fermi level the density of states, per eV and atom and averaged over about 0.1 eV, is highest (0.51) at the lower end of that range. Within 1.5 eV of the Fermi level it is lowest (0.16) at +0.45 eV."]}, "run_times": {"this_property": ["Our DFT code, r²SCAN single point with density of states (5 atoms, 9×9×9 k-mesh, 16×16×16 k-mesh for the density of states): 28 s on 4 vCPUs (Intel Xeon)."]}}